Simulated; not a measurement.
{"formula": "Ti3Ta3Sb2", "space_group": "R32", "property": "Mössbauer parameters", "of": {"nucleus": "121Sb"}, "method": {"name": "r²SCAN", "program": "dft", "known_error": "In our tests its isomer shifts missed 16 measured ones by 0.5 mm/s on average, and its quadrupole couplings missed 83 measured ones of various elements, three of them Sb's, by 10% in the median."}, "notes": ["The parameters are for atoms at rest. Velocities are for the γ ray of 37.13 keV. The coupling is eQVzz, for the ground level's tabulated quadrupole moment Q of −543 mb (Stone, IAEA, INDC(NDS)-0833, 2021).", "The isomer shift is against InSb, from the density at the nucleus by a straight line that is fitted to the measured shifts of 16 sites. In our tests that line put InSb itself at +0.47 mm/s, and not at zero. How well it ranks similar crystals hasn't been tested.", "Spin–orbit coupling is left out, which can move the gradients at and beside Ta and Sb. In our tests it moved some heavy elements' by next to nothing, and Bi's in Bi₂Se₃ by over half."], "values": {"sites": {"Sb": {"isomer_shift_mm_per_s": 3.34, "quadrupole_coupling_mm_per_s": -0.32, "Vzz_1e21_V_per_m2": 0.73, "asymmetry": 0, "Vzz_axis": "along c"}}}, "structure": {"cell": {"a": 7.417, "c": 9.024}, "sites": [["Ti", "9d", 0.7394, 0, 0], ["Ta", "9e", 0.2438, 0, 0.5], ["Sb", "6c", 0, 0, 0.241]], "relaxed_in": "r²SCAN", "starting_structure": "a calculated one from the Open Quantum Materials Database"}, "ground_state": {"method": "r²SCAN", "program": "dft", "energy_above_hull_meV_per_atom": 83, "magnetic_order": "none"}, "notes_on_the_results": {"notes": ["By Löwdin's projections, Sb's valence shell holds 1.43 s and 3.70 p electrons, of which the p orbital along the axis of Vzz holds 1.23 electrons, and the two across it 1.23 each on average. These counts move charge from anions to cations, so they compare only between sites with like neighbours, and to about 0.03 electron. In our tests an imbalance of under 0.2 electron followed the gradient poorly. In a few test crystals an s electron was worth about −19 mm/s of shift, and a p electron +1."]}, "run_times": {"this_property": ["r²SCAN single point with electric field gradients (8 atoms, 2,916 k-points): 25 s on 16 vCPUs (AMD EPYC).", "r²SCAN single point with electric field gradients (8 atoms, 1,372 k-points): 53 s on 4 vCPUs (Intel Xeon).", "r²SCAN single point (8 atoms, 686 k-points): 36 s on 4 vCPUs (AMD EPYC).", "Together these used 13 vCPU-minutes."]}}